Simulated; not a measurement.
{"formula": "Ba4SrAg", "space_group": "C2/c", "property": "Bader charges", "method": {"name": "r²SCAN, with Bader's analysis of the density", "program": "our DFT code", "known_error": "In our tests on over 100 crystals, our DFT code's and VASP's mean charges of an element differed by 0.01 e in the median, and by about 0.3 e at most, in perchlorates, where our DFT code's match a calculation with all the electrons."}, "notes": ["Sites are numbered by element in the order of the structure's list, and are given only where an element's atoms differ by 0.05 e or more.", "A Bader charge is not an oxidation state: in a salt it's usually smaller, and in an alloy it also counts how the atoms share the space.", "Our own script averages the atoms' charges, and gives any maximum of the density on a bond between two like atoms of a non-metal or metalloid to those atoms.", "Electrons between the atoms, as in an electride, count as an atom's unless the density has a maximum there."], "caution": "The crystal's structure or ground state is in some doubt; see the notes after the results.", "structure": {"cell": {"a": 11.444, "b": 15.518, "c": 7.704, "beta": 106.44}, "sites": [["Ba", "8f", 0.1051, 0.162, 0.0516], ["Ba", "8f", 0.234, 0.4011, 0.3781], ["Sr", "4e", 0, 0.6096, 0.25], ["Ag", "4e", 0, 0.9984, 0.25]], "relaxed_in": "r²SCAN", "starting_structure": "a calculated one from the Alexandria database"}, "values": {"mean_charges_e": {"Ba": 0.54, "Sr": -0.72, "Ag": -1.46}, "charges_of_unlike_sites_e": {"Ba1": 0.45, "Ba2": 0.64}, "mean_basin_volumes_Å3": {"Ba": 50.8, "Sr": 79.0, "Ag": 45.7}}, "ground_state": {"method": "r²SCAN", "program": "our DFT code", "energy_above_hull_meV_per_atom": 79, "magnetic_order": "none", "kind_of_order_is_decided_in_this_method": false}, "notes_on_the_results": {"notes": ["The remaining notes are on the crystal's structure and ground state.", "A rougher run with a net moment of 2 μB held in the primitive cell lay 11.7 meV per atom lower, so a state with moments probably lies lower."]}, "run_times": {"this_property": ["Our DFT code, r²SCAN single point with Bader charges (12 atoms, 150 k-points): 27 s on 16 vCPUs (Intel Xeon)."]}}